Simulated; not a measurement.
{"formula": "Y6RuIr5", "space_group": "Immm", "property": "Mössbauer parameters", "of": {"nucleus": "99Ru"}, "method": {"name": "r²SCAN", "program": "dft", "known_error": "In our tests its isomer shifts missed 11 measured ones by 0.06 mm/s on average, of a range of 1.9."}, "notes": ["The parameters are for atoms at rest. Velocities are for the γ ray of 89.4 keV. The coupling is eQVzz, for the excited level's tabulated quadrupole moment Q of +231 mb (Stone, IAEA, INDC(NDS)-0833, 2021).", "The isomer shift is against Ru metal, from the density at the nucleus by a straight line that is fitted to the measured shifts of 11 sites. Four of those are complex ions, which we calculated in salts of our own choice. We haven't compared this nucleus's calculated couplings with measured ones.", "Spin–orbit coupling is left out, which can move the gradients at and beside Ir. In our tests it moved some heavy elements' by next to nothing, and Bi's in Bi₂Se₃ by over half."], "caution": "Some of these results are doubtful; see the notes after them.", "values": {"sites": {"Ru": {"isomer_shift_mm_per_s": -0.29, "quadrupole_coupling_mm_per_s": -0.07, "Vzz_1e21_V_per_m2": -0.89, "asymmetry": 0.21, "Vzz_axis": "along b"}}}, "structure": {"cell": {"a": 4.817, "b": 6.841, "c": 14.45}, "sites": [["Y", "4g", 0, 0.2497, 0], ["Y", "8l", 0, 0.2502, 0.3337], ["Ru", "2b", 0, 0.5, 0.5], ["Ir", "2c", 0.5, 0.5, 0], ["Ir", "4i", 0, 0, 0.1656], ["Ir", "4j", 0.5, 0, 0.3326]], "relaxed_in": "r²SCAN", "starting_structure": "a guess, made by putting other elements into another crystal's structure, and relaxing or resizing it with learned potentials"}, "ground_state": {"method": "r²SCAN", "program": "dft", "energy_above_hull_meV_per_atom": 10, "magnetic_order": "none"}, "notes_on_the_results": {"notes": ["At Ru, a coarser mesh of k-points changes the quadrupole coupling by 0.01 mm/s.", "By Löwdin's projections, Ru's d orbitals hold 7.57 electrons, and dxy + dx²−y² − (dxz + dyz)/2 − dz² is −0.02, with z along the axis of Vzz. These counts move charge from anions to cations, so they compare only between sites with like neighbours, and to about 0.03 electron. A positive imbalance makes Vzz more positive, but uneven p orbitals, which aren't counted, often outweigh it."]}, "run_times": {"this_property": ["r²SCAN single point with electric field gradients, 2 runs (12 atoms): 11 s (432 k-points) and 21 s (960 k-points) on 16 vCPUs (AMD EPYC).", "r²SCAN single point (12 atoms, 432 k-points): 18 s on 16 vCPUs (AMD EPYC).", "Together these used 13 vCPU-minutes."]}}